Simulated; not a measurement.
{"formula": "AgBiF4", "space_group": "P4/mmm", "property": "phonon spectrum", "method": {"name": "harmonic phonons by finite displacements in r²SCAN", "program": "The DFT code for the forces and phonopy 4.13 for the dynamical matrices, with our own scripts for the force constants, their interpolation and the sums", "known_error": "In our tests of r²SCAN on insulators without moments, the highest optical frequency at Γ, without any longitudinal shift, was typically 1.3% from the measured one (91 crystals) and the entropy at 298 K 1.2% (62), with nine in ten within about 6 and 4%, but one soft polar mode was 30% too low. Those tests had phonopy's usual interpolation, and not this one, which hasn't been tested against measurement. It's least sure for the softest sound waves, which it can make too stiff or too soft, and so for the displacements, above all in layers, chains or molecules."}, "notes": ["The force constants are from frozen waves at 10 distinct wavevectors, on a superlattice that is at least 15 Å across.", "The LO–TO splitting is from Born charges and ε∞ found by perturbation theory with r²SCAN.", "The sums over the modes are given whether or not the crystal survives to each temperature, and leave out anharmonicity and thermal expansion.", "An instability between the calculated wavevectors could be missed, as could a weak one to a uniform strain.", "The Debye temperature is that of a Debye spectrum with the same mean frequency, and can lie far from the usual one, which rests on the sound waves.", "The vibrations are calculated without spin–orbit coupling, which can shift them with such heavy atoms.", "The remaining notes are on the crystal's structure and ground state.", "r²SCAN puts Cu's and Ag's filled d levels too high, so such a compound's gap is typically 1 to 2 eV too narrow, and can close.", "With spin–orbit coupling a gap in r²SCAN is usually too narrow, so it needn't be nearer the real one than the gap without."], "structure": {"cell": {"a": 3.957, "c": 5.816}, "sites": [["Ag", "1a", 0, 0, 0], ["Bi", "1d", 0.5, 0.5, 0.5], ["F", "4i", 0, 0.5, 0.2734]], "relaxed_in": "r²SCAN", "starting_structure": "a calculated one, made by putting other elements into a structure from the Materials Project or the Crystallography Open Database and relaxing it with the learned potential PET-OMat"}, "values": {"has_imaginary_modes": false, "highest_frequency_cm-1": 422, "optical_frequencies_at_gamma_cm-1": [57, 57, 98, 98, 126, 135, 135, 162, 226, 226, 236, 298, 301, 301, 372], "frequencies_at_zone_boundary_cm-1": {"Z": [32, 32, 56, 56, 80, 80, 83, 118, 160, 160, 178, 205, 205, 291, 307, 307, 364, 370], "R": [35, 35, 62, 76, 109, 120, 123, 151, 189, 189, 192, 208, 253, 265, 280, 289, 299, 382], "X": [35, 54, 65, 92, 98, 117, 125, 136, 166, 185, 212, 212, 213, 213, 286, 322, 324, 387], "M": [41, 46, 73, 73, 89, 100, 151, 152, 155, 155, 189, 189, 223, 262, 275, 275, 304, 422], "A": [46, 48, 91, 91, 91, 98, 144, 144, 155, 159, 221, 228, 228, 243, 243, 281, 287, 419]}, "dispersion_cm-1": {"(ζ, 0, 0)": {"ζ = 0": [0, 0, 0, 57, 73, 98, 126, 135, 135, 162, 226, 226, 236, 298, 301, 301, 369, 372], "ζ = 1/8*": [17, 21, 45, 59, 81, 102, 120, 140, 141, 165, 223, 224, 234, 291, 298, 299, 358, 381], "ζ = 1/4*": [33, 35, 61, 74, 105, 111, 113, 144, 150, 173, 217, 219, 228, 260, 293, 304, 346, 388], "ζ = 3/8*": [38, 47, 64, 87, 102, 122, 127, 136, 161, 182, 212, 214, 218, 224, 288, 313, 334, 388], "ζ = 1/2": [35, 54, 65, 92, 98, 117, 125, 136, 166, 185, 212, 212, 213, 213, 286, 322, 324, 387]}, "(ζ, ζ, 0)": {"ζ = 0": [0, 0, 0, 57, 73, 98, 126, 135, 135, 162, 226, 226, 236, 298, 301, 301, 369, 372], "ζ = 1/8*": [25, 31, 62, 77, 80, 111, 118, 127, 155, 167, 209, 232, 235, 287, 289, 300, 352, 385], "ζ = 1/4": [49, 52, 74, 106, 106, 113, 116, 144, 161, 173, 175, 231, 244, 254, 259, 302, 332, 401], "ζ = 3/8*": [62, 65, 73, 73, 94, 120, 139, 145, 148, 180, 189, 190, 218, 253, 269, 293, 312, 417], "ζ = 1/2": [41, 46, 73, 73, 89, 100, 151, 152, 155, 155, 189, 189, 223, 262, 275, 275, 304, 422]}, "(0, 0, ζ)": {"ζ = 0": [0, 0, 0, 57, 57, 98, 98, 135, 135, 141, 162, 226, 226, 298, 301, 301, 363, 372], "ζ = 1/8*": [12, 12, 27, 56, 56, 97, 97, 139, 139, 139, 164, 223, 223, 297, 302, 302, 363, 372], "ζ = 1/4*": [21, 21, 53, 55, 55, 93, 93, 133, 147, 147, 170, 215, 215, 295, 304, 304, 364, 371], "ζ = 3/8*": [28, 28, 55, 55, 73, 86, 86, 124, 156, 156, 176, 208, 208, 292, 306, 306, 364, 370], "ζ = 1/2": [32, 32, 56, 56, 80, 80, 83, 118, 160, 160, 178, 205, 205, 291, 307, 307, 364, 370]}}, "density_of_states": {"bin_width_cm-1": 25, "percent_of_modes": [0, 6, 11, 9, 9, 10, 8, 7, 7, 8, 6, 8, 5, 2, 1, 3, 2]}, "mean_frequency_cm-1": 181, "mean_frequency_by_element_cm-1": {"Ag": 85, "Bi": 101, "F": 225}, "debye_temperature_of_the_mean_frequency_K": 348, "widest_gap_cm-1": 0, "zero_point_energy_meV_per_atom": 33.7, "vibrational_free_energy_meV_per_atom": {"50 K": 33, "100 K": 29, "200 K": 9, "298 K": -21, "600 K": -155, "1000 K": -391}, "vibrational_entropy_J_per_K_mol_atoms": {"50 K": 4.3, "100 K": 12.0, "200 K": 24.7, "298 K": 33.6, "600 K": 50.3, "1000 K": 62.9}, "isochoric_heat_capacity_J_per_K_mol_atoms": {"50 K": 7.4, "100 K": 14.9, "200 K": 21.2, "298 K": 23.1, "600 K": 24.4, "1000 K": 24.8}, "isochoric_specific_heat_at_298_K_J_per_g_K": 0.352, "mean_on_site_force_constant_N_per_m": {"Ag": 54, "Bi": 176, "F": 65}, "rms_displacement_along_one_axis_at_298_K_Å": {"Ag": 0.118, "Bi": 0.095, "F": 0.127}, "rms_displacement_along_one_axis_at_0_K_Å": {"Ag": 0.046, "Bi": 0.033, "F": 0.069}, "rms_displacement_by_axis_at_298_K_Å": {"Ag": {"c": 0.103, "perpendicular to c": 0.125}, "Bi": {"c": 0.105, "perpendicular to c": 0.09}, "F": {"c": 0.118, "perpendicular to c": 0.131}}}, "ground_state": {"method": "r²SCAN", "program": "dft", "energy_above_hull_meV_per_atom": 19, "magnetic_order": "none"}, "notes_on_the_results": {"notes": ["For the interpolation, each force constant, apart from the dipoles' part, which is summed by Ewald's method, is shared among its pair's periodic images, with weights that fall as the seventh power of their distance, and the shares are then adjusted to meet Born and Huang's conditions of rotational invariance and zero stress. That leaves the modes at the superlattice's own wavevectors as they were calculated.", "The optical frequencies at Γ are without the shift of the longitudinal modes, which takes none above the highest.", "The zone's boundary is listed only where a wave doubles the cell. The softest mode there has 92% of its kinetic energy on Bi, and moves the atoms mostly perpendicular to c. Bi moves furthest.", "The spectrum has no gap wider than 6 cm⁻¹.", "The dispersion's lines are in the reciprocal axes of the conventional cell, and run from Γ up to the wave that doubles the primitive cell. A point with * is interpolated, which is least sure for the lowest branches, and can make a real mode imaginary, or an imaginary one real. At ζ = 0 the longitudinal modes have their shift for that direction."]}, "run_times": {"this_property": ["r²SCAN single point, 20 runs: from 9 s (6 atoms, 256 k-points) to 31 s (12 atoms, 128 k-points) on 4 vCPUs (AMD EPYC), summing to 7.7 min.", "r²SCAN single point, 17 runs (24 atoms, 64 k-points): 14 to 28 s each on 16 vCPUs, summing to 5.5 min.", "r²SCAN DFPT permittivity and Born charges with their ground state (6 atoms, 150 k-points, further k-points of its own for the field's response): 25 s on 4 vCPUs (AMD EPYC).", "phonopy, phonon spectrum and thermal properties from given force constants (6 atoms): 2 s on 4 vCPUs (Intel Xeon).", "phonopy, phonon spectrum and thermal properties from given force constants (6 atoms): 3 s on 1 vCPU (Intel Xeon).", "phonopy, phonon density of states from given force constants (6 atoms): 1 s on 1 vCPU (Intel Xeon).", "phonopy, phonon dispersion from given force constants (6 atoms): 1 s on 1 vCPU (Intel Xeon).", "Together these used 2.0 vCPU-hours."]}}